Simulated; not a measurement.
{"formula": "Li2PdO2", "space_group": "Immm", "property": "point defect", "of": {"defect": "interstitial H"}, "method": {"name": "DD-RSH-CAM supercell at one k-point, with the atoms held where r²SCAN left them after a search in PBEsol, and corrected for its size", "program": "VASP 6.6.1, with our DFT code for the band gap and the permittivities, and pydefect 0.10.1 for the correction"}, "notes": ["Charges from +1 to −1 were calculated, in a supercell of 80 atoms whose images lie 9.6 Å apart. There, at one mean-value k-point, away from Γ, VASP relaxed twelve defect structures with PBEsol, and then, with r²SCAN, the best at each charge that the defect held. A relaxation stops, often at its first step in the second functional, once it is predicted to gain under 4 meV more in the first or 8 meV in the second, and that gain is counted. One that runs out of steps may have up to 50 meV left. The size correction (after Kumagai and Oba) uses a static permittivity of 5.7 to 14.4 by axis.", "VASP then ran DD-RSH-CAM on three of the defect's structures and on the perfect cell, with the atoms held. Those are the states that were stable in r²SCAN or might become so, and the hybrid hasn't tested any other charge. The valence-band top is the perfect cell's highest level, moved by r²SCAN's step from its k-point to the true top, and the gap of 4.8 eV is DD-RSH-CAM's by our DFT code. DD-RSH-CAM's share of exact exchange falls from 100% at short range to 20% at long range, which is the inverse of the crystal's electronic permittivity, and is half way between at 0.4 Å. Where a band edge is made of d levels whose shell isn't full, DD-RSH-CAM's gap can be far too wide: by 1 to 3 eV in the monoxides from MnO to NiO (Liu et al., 2020, J. Phys.: Condens. Matter 32, 015502). In our tests it is 0.7 eV too wide in TiO₂, whose shell is empty, and in LiCoO₂, whose cobalt has no moment, it is 6.5 eV where HSE06 gives 4.2.", "Each charge's spin was chosen at a k-point that splits degenerate levels, and in PBEsol unless another came close there, so a higher one may be the true one. Only its likeliest places were calculated, so a lower one may have been missed. Only the nearest neighbours are listed, so longer bonds may be left out.", "The remaining notes are on the crystal's structure and ground state.", "In our tests on compounds of Rh, Ir, Pd, Pt or Au with oxygen or a halogen, the gap in r²SCAN was typically 30 to 50% narrower than HSE06's, which may itself be too wide."], "structure": {"cell": {"a": 2.991, "b": 3.743, "c": 9.203}, "sites": [["Li", "4i", 0, 0, 0.2992], ["Pd", "2a", 0, 0, 0], ["O", "4j", 0.5, 0, 0.1509]], "relaxed_in": "r²SCAN", "starting_structure": "a measured one from the Crystallography Open Database"}, "values": {"host_band_gap_eV": 4.84, "stable_charges": [1, 0, -1], "transition_levels": [{"charges": "+1/0", "above_valence_band_eV": 2.58, "below_conduction_band_eV": 2.27}, {"charges": "0/-1", "above_valence_band_eV": 3.24, "below_conduction_band_eV": 1.61}]}, "ground_state": {"method": "r²SCAN", "program": "our DFT code", "energy_above_hull_meV_per_atom": 0, "magnetic_order": "none"}, "notes_on_the_results": {"notes": ["As the Fermi level rises through the gap, the defect's charge goes from +1 to 0, then −1. (+1/0) lies 2.58 eV above the valence-band top and 2.27 eV below the conduction-band bottom. (0/−1) lies 3.24 eV above the valence-band top and 1.61 eV below the conduction-band bottom.", "Counting from the valence-band top, the study from r²SCAN's energies, in HSE06's gap of 3.2 eV, has (+1/0) at 1.97 eV; (0/−1) at 2.42 eV. That puts (+1/0) 1.22 eV and (0/−1) 0.77 eV below HSE06's conduction-band bottom.", "At a charge of +1, it has 2 Pd at 1.74 Å. At a charge of 0, with one unpaired electron and 58% of the atoms' spin on one Pd, it has 2 Pd at 1.62 to 1.80 Å. At a charge of −1, with two unpaired electrons and 65% of the atoms' spin on two Pd, it has 2 Pd at 1.68 Å."], "on_the_method": {"known_error": "This sort of defect wasn't checked systematically, but donors' levels deeper than 0.1 eV were 0.4 eV from measured ones on average, and anion vacancies' 0.2 eV."}}, "run_times": {"this_property": ["Our DFT code, r²SCAN DFPT permittivity and Born charges with their ground state (5 atoms, 320 k-points, further k-points of its own for the field's response): 23 s on 4 vCPUs (AMD EPYC).", "Our DFT code, RPA@r²SCAN dielectric matrix at one q-point with its ground state (5 atoms, 9 k-points, 462 empty bands, 150 eV screening cutoff): 3 s on 4 vCPUs (Intel Xeon).", "Our DFT code, DD-RSH-CAM single point (5 atoms, 243 k-points): 27 s on 16 vCPUs (Intel Xeon).", "Our DFT code, DD-RSH-CAM's screened stand-in single point with band energies (5 atoms, 243 k-points, bands at 6 k-points): 41 s on 16 vCPUs (Intel Xeon).", "Our DFT code, r²SCAN single point (5 atoms, 200 k-points): 5 s on 4 vCPUs (AMD EPYC).", "Our DFT code, HSE06 single point with band energies (5 atoms, 243 k-points, bands at 6 k-points): 20 s on 16 vCPUs (AMD EPYC).", "Our DFT code, r²SCAN single point with band energies (5 atoms, 384 k-points, bands at 4 k-points): 7 s on 4 vCPUs (AMD EPYC).", "Our DFT code, r²SCAN DFPT Γ-point phonons, permittivity and Born charges with their ground state (5 atoms, 320 k-points, further k-points of its own for the field's response): 16 s on 16 vCPUs (AMD EPYC).", "pydefect, finite-size charge corrections, 14 runs: 2 to 4 s each on 4 vCPUs (AMD EPYC), summing to 42 s.", "Its runs, timed or not, include those on the perfect crystal, and the semilocal search for the defect's structures."]}}